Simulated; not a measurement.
{"material": "amorphous B₅₀Al₂₅Zn₂₅ oxide", "family": "silicate glasses and oxynitrides", "design": {"base": "B", "second": "Al", "second_percent": 25, "third": "Zn", "third_percent": 25, "fourth": null, "fourth_percent": 0, "nitrogen": 0}, "nominal_atomic_percent": {"Al": 10.53, "B": 21.05, "O": 57.89, "Zn": 10.53}, "method": "The learned potential PET-MAD-S 1.6 cooled 6 melts of about 101 atoms (starting temperature 3100 to 3700 K) at 86 to 100 K/ps, with its pressure corrected to DFT's, to 45% of their starting temperature, and then to 300 K in a few ps. r²SCAN+rVV10 then relaxed each glass's atoms and volume at 0 K. Springs kept the hot anions from pairing. So fast a quench leaves more disorder than a real glass has, and the composition may really crystallise or unmix. VASP then calculated the cells in r²SCAN+rVV10 at one k-point, without spin. A cell counts as relaxed if no force is over 0.15 eV/Å. A learned potential proposes how the ions follow a strain or a field, and directions in which it slides are pinned. That can leave one cell's modulus a fifth too high. The moduli are Voigt's averages, an upper bound. Neighbours are counted within 1.32 times the cation's usual distance to its three nearest anions, and their means are over the cations. The mean bond length averages each kind of bond's median. The formation energy is from the elements' crystals and molecules, whose runs had their own cutoff and k-meshes, with no correction. The electrons' responses are plain r²SCAN's. The spectrum is of independent electrons on a finer mesh, with the empty bands raised by HSE06's shift. Tauc's line is fitted where α is 30,000 to 200,000 per cm, and no gap is given where it ends well below the cells' lowest transitions. The index is at 633 nm, from ε∞ in a finite field, with that spectrum's dispersion.", "check_against_measurements": {"summary": "Against measurements on dense films and bulk glasses of oxides and oxynitrides, this method's mean error, and its root-mean-square error in a change, were: density 1% low and 5% (45 cases); Young's modulus 18% low and 21% (29 cases); index 1% high and 3% (34 cases); dielectric constant κ 3% low and 37% (76 cases); Tauc gap 13% low and 23% (31 cases, and 1 with no value). Over amorphous materials of all sorts, they were 1% high and 2% for 50 bond lengths, and 1% high and 13% for 53 coordination numbers. No formation energy or thermal conductivity was compared.", "properties": {"density": {"bar": "met", "least_change_taken_as_resolved": "12%"}, "Young's modulus": {"bar": "missed, with an error in a change of 21% (23% among films), against a bar of 11% and 64% for predicting no change", "least_change_taken_as_resolved": "26%"}, "refractive index": {"bar": "missed, with an error in a change of 4.1% among films, against a bar of 3.5% and 19% for predicting no change", "least_change_taken_as_resolved": "7%"}, "dielectric constant κ": {"bar": "missed, with an error in a change of 37% (45% among films), against a bar of 15% and 90% for predicting no change", "least_change_taken_as_resolved": "57%"}, "Tauc gap": {"bar": "missed, with an error in a change of 23%, against a bar of 9% and 39% for predicting no change", "least_change_taken_as_resolved": "26%"}, "mean bond length": {"bar": "missed, with an error in a change of 2.7% among films, against a bar of 2% and 22% for predicting no change", "least_change_taken_as_resolved": "4%"}, "mean coordination number": {"bar": "missed, with an error in a change of 13% (15% among films), against a bar of 10% and 69% for predicting no change", "least_change_taken_as_resolved": "17%"}}}, "density_g_per_cm3": {"mean": 3.05, "standard_error": 0.051, "cells": 6}, "youngs_modulus_gpa": {"mean": 64.711, "standard_error": 1.855, "cells": 6}, "refractive_index": {"mean": 1.621, "standard_error": 0.006, "cells": 4}, "static_dielectric_constant": {"mean": 6.685, "standard_error": 0.037, "cells": 4}, "tauc_gap_ev": {"mean": 5.267, "standard_error": 0.084, "cells": 4}, "mean_coordination": {"mean": 3.715, "standard_error": 0.023, "cells": 6}, "mean_bond_length_angstrom": {"mean": 1.677, "standard_error": 0.003, "cells": 6}, "formation_energy_ev_per_atom": {"mean": -2.507, "standard_error": 0.005, "cells": 6}, "reuss_lower_bound_on_youngs_modulus_gpa": 50.817, "neighbours": {"Al": {"O": {"number": 4.281, "median_distance_angstrom": 1.773}}, "B": {"O": {"number": 3.062, "median_distance_angstrom": 1.375}}, "O": {"Al": {"number": 0.778, "median_distance_angstrom": 1.773}, "B": {"number": 1.114, "median_distance_angstrom": 1.375}, "Zn": {"number": 0.81, "median_distance_angstrom": 2.0}}, "Zn": {"O": {"number": 4.453, "median_distance_angstrom": 2.0}}}, "spectrum": {"note": "Near and below the gap it includes the defect states that so fast a quench leaves.", "photon_energy_ev": [4.3, 4.8, 5.3, 5.8, 6.3, 6.8, 7.3, 7.8, 8.3], "epsilon_2": [0.0, 0.0, 0.014, 0.061, 0.131, 0.325, 0.488, 0.638, 0.819]}, "notes_on_the_results": {"remarks": ["HSE06's highest filled and lowest empty levels at Γ, which may be a defect's, lie 5.27, 5.45, 5.11, 5.19 eV apart in the cells. It puts the six levels on each side of the gap 1.35 eV further apart, on average, than r²SCAN does.", "Tauc's line is fitted to the cells' mean r²SCAN spectrum of independent electrons, raised by that much, where α is 30,000 to 200,000 cm⁻¹. α first reaches 10,000 cm⁻¹ at 5.65 eV and 100,000 cm⁻¹ at 7.35 eV.", "The cells' own indices are 1.618, 1.610, 1.618, 1.639, and those cells' mean density is 3.047 g/cm³."]}, "run_times": ["melt and quench on the learned potential PET-MAD-S 1.6 (with VASP's single points, to correct its pressure), 6 runs (100 to 102 atoms): 5,306 to 8,327 s each on 4 vCPUs (AMD EPYC).", "r²SCAN+rVV10 relaxation in VASP, 6 runs (100 to 102 atoms): 410 to 2,675 s each on 16 vCPUs (AMD EPYC, Intel Xeon).", "r²SCAN response to a field in VASP, 4 runs (100 to 102 atoms): 869 to 1,534 s each on 16 vCPUs (AMD EPYC, Intel Xeon).", "r²SCAN+rVV10 force constants in VASP, 4 runs (100 to 102 atoms): 859 to 1,522 s each on 16 vCPUs (AMD EPYC, Intel Xeon).", "r²SCAN+rVV10 elastic constants in VASP, 6 runs (100 to 102 atoms): 1,603 to 2,456 s each on 16 vCPUs (AMD EPYC, Intel Xeon).", "HSE06 levels in VASP, 4 runs (100 to 102 atoms): 106 to 191 s each on 16 vCPUs (AMD EPYC, Intel Xeon).", "r²SCAN optical spectrum in VASP, 4 runs (100 to 102 atoms): 539 to 960 s each on 16 vCPUs (AMD EPYC, Intel Xeon)."]}